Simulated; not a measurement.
{"formula": "Y3VFe8", "space_group": "R3m", "property": "relaxed structure and formation energy", "method": {"name": "r²SCAN", "program": "dft", "known_error": "On magnetic metals in our tests, it missed measured formation enthalpies by 0.08 eV per atom and volumes by 2% on average. Its competing phases and elements may have used any of our builds. Put on one zero, their energies agreed within 0.13 meV per atom in nine of ten, but about one magnetic run in fifty ended in another state."}, "notes": ["A learned potential took the relaxation's first steps, and DFT finished it. No distortion of lower symmetry was looked for, except any that an order of spins or orbitals brings, so the crystal may be unstable against one.", "The hull is built from a list of measured and predicted phases of these elements, in the same method. Most of those were relaxed by a learned potential and then loosely by DFT, which in a few left the potential's cell as it was.", "In our tests the cohesive energies of 22 transition metals missed by 0.4 eV per atom on average, and a compound carries its elements' errors in proportion.", "The states at the Fermi level are averaged over about 0.1 eV.", "A label such as Y1 counts that element's sites, in the structure's order.", "The formation energy is relative to hcp Y (ferromagnetic in r²SCAN, unlike the real metal; the moments lower that metal by about 40 meV per Y atom), bcc V and ferromagnetic bcc Fe.", "Our list of phases has no other structure of this formula, so none was compared.", "r²SCAN puts the magnetic metals Cr, Fe and Co too low in energy beside many of their compounds, so one that has been made can seem unstable, most of all where that element is among its competing phases. In our tests, the formation energies of CoSb, Co₂P, Zr₂Co, HfCo₂, FeGe, FeSi and Cr₃Si lay about 0.1 to 0.2 eV per atom above measured ones, but those of Pt's alloys with Cr or Fe (CrPt₃, FePt, FePt₃ and Fe₃Pt) lay about as far below.", "r²SCAN can give a metal moments that are too large, or that the real one lacks, and can choose the wrong order."], "values": {"formation_energy_eV_per_atom": 0.02, "energy_above_hull_meV_per_atom": 74, "cohesive_energy_eV_per_atom": 4.51, "band_gap_eV": 0.0, "states_at_fermi_level_per_eV_per_atom": 0.4, "unenhanced_sommerfeld_coefficient_mJ_per_K2_per_mol_of_atoms": 0.94, "density_g_per_cm3": 6.69, "volume_Å3_per_atom": 15.81, "magnetic_order": "ferrimagnetic", "kind_of_order_is_decided_in_this_method": true, "net_moment_μB_per_formula_unit": 13.83, "dimensions_of_bonding": 3, "is_polar": true, "nearest_neighbours_Å": {"Fe–Fe": 2.52, "Y–Fe": 2.91, "V–Fe": 2.92}, "neighbours": {"Y1": "12 Fe (3 at 2.91, 3 at 2.99 and 6 at 3.00 Å), 3 V at 3.11 Å and 1 Y at 3.18 Å", "Y2": "12 Fe (3 at 3.00, 6 at 3.03 and 3 at 3.05 Å) and 4 Y (3 at 3.16 and 1 at 3.18 Å)", "Y3": "12 Fe (6 at 2.99, 3 at 3.01 and 3 at 3.11 Å), 1 V at 3.10 Å and 3 Y at 3.16 Å", "V": "12 Fe (3 at 2.92, 6 at 2.99 and 3 at 3.00 Å) and 4 Y (1 at 3.10 and 3 at 3.11 Å)", "Fe1": "6 Fe at 2.52 Å, 3 Y at 2.99 Å and 3 V at 3.00 Å [icosahedron]", "Fe2": "6 Fe (3 at 2.59 and 3 at 2.61 Å) and 6 Y (3 at 3.00 and 3 at 3.01 Å) [icosahedron]", "Fe3": "6 Fe (1 at 2.52, 4 at 2.56 and 1 at 2.59 Å), 4 Y (1 at 2.91, 2 at 2.99 and 1 at 3.05 Å) and 2 V at 2.99 Å [icosahedron]", "Fe4": "6 Fe at 2.52 to 2.61 Å, 1 V at 2.92 Å and 5 Y (2 at 3.00, 2 at 3.03 and 1 at 3.11 Å) [icosahedron]"}, "lowest_mixture_of_other_formulas": [{"formula": "VFe7", "space_group": "I4/mmm", "share_of_atoms": 0.667, "formation_energy_eV_per_atom": -0.08, "structure_is_from": "our own calculations"}, {"formula": "Y", "share_of_atoms": 0.228}, {"formula": "Y6Fe23", "space_group": "Fm-3m", "share_of_atoms": 0.105, "formation_energy_eV_per_atom": -0.017, "structure_is_from": "the Materials Project"}], "energy_above_that_mixture_meV_per_atom": 74}, "structure": {"cell": {"a": 5.121, "c": 25.063}, "sites": [["Y", "3a", 0, 0, 0], ["Y", "3a", 0, 0, 0.1267], ["Y", "3a", 0, 0, 0.5048], ["V", "3a", 0, 0, 0.6284], ["Fe", "3a", 0, 0, 0.3144], ["Fe", "3a", 0, 0, 0.8148], ["Fe", "9b", 0.1668, 0.8332, 0.8998], ["Fe", "9b", 0.1674, 0.8326, 0.3956]], "relaxed_in": "r²SCAN", "before_relaxation": {"source": "a guess, made by putting other elements into a known structure and scaling its cell", "space_group": "R3m", "cell": {"a": 5.044, "c": 24.667}, "sites": [["Y", "3a", 0, 0, 0], ["Y", "3a", 0, 0, 0.125], ["Y", "3a", 0, 0, 0.4995], ["V", "3a", 0, 0, 0.6244], ["Fe", "3a", 0, 0, 0.3122], ["Fe", "3a", 0, 0, 0.8122], ["Fe", "9b", 0.166, 0.834, 0.8967], ["Fe", "9b", 0.1671, 0.8329, 0.3944]]}}, "run_times": {"relaxation_and_ground_state": ["The learned potential PET-OMat, first guess at the structure, which DFT may not use (12 atoms): 10 s on 4 vCPUs (AMD EPYC).", "r²SCAN single point (12 atoms, 64 k-points, spin-polarised): 2.2 min on 4 vCPUs (Intel Xeon).", "r²SCAN relaxation, 2 runs (12 atoms, spin-polarised, 6 steps): 48 s (242 k-points) and 55 s (256 k-points) on 16 vCPUs.", "r²SCAN single point, 17 runs (12 atoms, 196 k-points, light settings): from 18 s to 2.3 min (spin-polarised) on 4 vCPUs (Intel Xeon), summing to 19 min.", "r²SCAN single point, 49 runs (spin-polarised): from 10 s to 2.4 min (both of those: 12 atoms, 196 k-points, light settings) on 16 vCPUs, summing to 30 min.", "r²SCAN single point with band energies (12 atoms, 500 k-points, bands at 150 k-points, spin-polarised): 43 s on 16 vCPUs (AMD EPYC).", "Together these used 10 vCPU-hours."]}}